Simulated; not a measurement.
{"formula": "CsGd2Cu3S5", "space_group": "Cmcm", "property": "electric field gradients and quadrupole couplings", "method": {"name": "r²SCAN", "program": "dft", "known_error": "In our tests on 74 crystals, none a known magnet or with a U, 83 quadrupole couplings lay typically 10% from the measured ones, but small ones can be far off, and in four salts with nearly degenerate d orbitals Fe's Mössbauer splittings were mostly 1.6 to 3 times too large."}, "notes": ["The gradients are for atoms at rest. Vzz is the tensor's principal value of largest size. A coupling is the size of eQVzz/h, for the isotope's tabulated quadrupole moment Q (Stone, IAEA, INDC(NDS)-0833, 2021). A site's number counts its element's sites in the structure's order.", "Spin–orbit coupling is left out, which can move the gradients at and beside Gd. In our tests it moved some heavy elements' by next to nothing, and Bi's in Bi₂Se₃ by over half.", "The gradient at Gd is less sure than the known error says: in our tests on three metals, Gd's was 0.4 to 1.6 times the measured one.", "The gradients are those of the magnetic state, whose order, uneven filling of the orbitals or slight distortion can give a site a gradient or an asymmetry that the structure's symmetry forbids. Where it makes a site's atoms differ, the largest is given. An NQR line leaves out the hyperfine field of that order, which would split it.", "The remaining notes are on the crystal's structure and ground state.", "The gap in r²SCAN is typically 20 to 30% too narrow, by our tests.", "r²SCAN can choose the wrong magnetic order, or give one to a crystal that really has none."], "caution": "Some of these results are doubtful; see the notes after them.", "values": {"sites": {"Cs": {"Vzz_1e21_V_per_m2": 10.0, "asymmetry": 0.66, "isotope": "133Cs", "quadrupole_coupling_size_MHz": 0.832, "highest_NQR_line_MHz": 0.17}, "Gd": {"Vzz_1e21_V_per_m2": -3.35, "asymmetry": 0.95, "isotope": "155Gd", "quadrupole_coupling_size_MHz": 103, "highest_NQR_line_MHz": 58.6}, "Cu1": {"Vzz_1e21_V_per_m2": -8.58, "asymmetry": 0.21, "Vzz_axis": "along a", "isotope": "63Cu", "quadrupole_coupling_size_MHz": 45.6, "highest_NQR_line_MHz": 23.0}, "Cu2": {"Vzz_1e21_V_per_m2": 0.96, "asymmetry": 0.51, "Vzz_axis": "at 79° to its shortest bond (to S)", "isotope": "63Cu", "quadrupole_coupling_size_MHz": 5.12, "highest_NQR_line_MHz": 2.67}, "S1": {"Vzz_1e21_V_per_m2": 5.3, "asymmetry": 0.64, "isotope": "33S", "quadrupole_coupling_size_MHz": 8.9, "highest_NQR_line_MHz": 4.75}, "S2": {"Vzz_1e21_V_per_m2": 5.3, "asymmetry": 0.97, "isotope": "33S", "quadrupole_coupling_size_MHz": 8.9, "highest_NQR_line_MHz": 5.1}, "S3": {"Vzz_1e21_V_per_m2": 8.01, "asymmetry": 0.6, "isotope": "33S", "quadrupole_coupling_size_MHz": 13.4, "highest_NQR_line_MHz": 7.12}}}, "structure": {"cell": {"a": 3.98, "b": 14.059, "c": 17.032}, "sites": [["Cs", "4c", 0, 0.0627, 0.25], ["Gd", "8f", 0, 0.1924, 0.5913], ["Cu", "4c", 0, 0.34, 0.25], ["Cu", "8f", 0, 0.4167, 0.5352], ["S", "4c", 0, 0.7713, 0.25], ["S", "8f", 0, 0.1667, 0.0678], ["S", "8f", 0, 0.4391, 0.1065]], "relaxed_in": "r²SCAN", "starting_structure": "a calculated one from the Open Quantum Materials Database"}, "ground_state": {"method": "r²SCAN", "program": "dft", "energy_above_hull_meV_per_atom": 6, "magnetic_order": "antiferromagnetic"}, "notes_on_the_results": {"notes": ["By Löwdin's projections, Cu1's d orbitals hold 9.79 electrons, and dxy + dx²−y² − (dxz + dyz)/2 − dz² is +0.06, with z along the axis of Vzz; Cu2's d orbitals hold 9.79 electrons, and dxy + dx²−y² − (dxz + dyz)/2 − dz² is 0.00, with z along the axis of Vzz. These counts move charge from anions to cations, so they compare only between sites with like neighbours, and to about 0.03 electron. A positive imbalance makes Vzz more positive, but uneven p orbitals, which aren't counted, often outweigh it.", "Where the asymmetry is near 1, Vzz's sign and axis say little."]}, "run_times": {"this_property": ["r²SCAN single point with electric field gradients (44 atoms, 48 k-points, spin-polarised): 3.2 min on 16 vCPUs (Intel Xeon).", "r²SCAN single point (44 atoms, 48 k-points, spin-polarised): 3.3 min on 16 vCPUs (Intel Xeon).", "Together these used 1.7 vCPU-hours."]}}